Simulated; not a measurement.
{"formula": "TlPaNpO6", "space_group": "Imma", "property": "band gap", "method": {"name": "HSE06, without phonons or spin–orbit coupling", "program": "dft", "known_error": "We have no test on such magnets, and in our tests on four magnetic dioxides of actinides HSE06 missed the measured gap by 0.3 eV on average."}, "notes": ["Whether the gap is direct is judged in the zone of the magnetic cell, which is twice as large as the crystal's primitive cell and folds its bands.", "Spin–orbit coupling, which is left out, splits a partly filled f shell, and may change this gap markedly.", "The remaining notes are on the crystal's structure and ground state.", "Few compounds of Pa have been made, so a missing competing phase is likelier than usual.", "A partly filled 5f shell has several states in r²SCAN, and a calculation can end in one that is up to 0.1 eV per atom above the lowest, with another gap and another ranking of the magnetic orders.", "The ground state's moments on neptunium are the spins alone, without the orbital moments that spin–orbit coupling brings. The real moments on neptunium, and their order, may be quite different, or they may vanish.", "r²SCAN puts the filled 5f levels of neptunium too high and the empty ones too low, so the real gap may be much wider than r²SCAN's, as it was by 1.5 to 2 eV in our tests of three dioxides.", "r²SCAN can choose the wrong magnetic order, or give one to a crystal that really has none."], "caution": "The crystal's structure or ground state is in some doubt; see the notes after the results.", "values": {"band_gap_eV": 3.71, "gap_type": "indirect", "least_direct_gap_eV": 3.74, "band_gap_with_spin_orbit_eV": null}, "structure": {"cell": {"a": 7.904, "b": 7.923, "c": 11.296}, "sites": [["Tl", "4e", 0, 0.25, 0.6932], ["Pa", "4a", 0, 0, 0], ["Np", "4c", 0.25, 0.25, 0.25], ["O", "4e", 0, 0.25, 0.3072], ["O", "4e", 0, 0.25, 0.9225], ["O", "16j", 0.192, 0.0651, 0.1298]], "relaxed_in": "r²SCAN", "starting_structure": "a calculated one from the Alexandria database"}, "ground_state": {"method": "r²SCAN", "program": "dft", "energy_above_hull_meV_per_atom": 81, "band_gap_eV": 1.98, "band_gap_with_spin_orbit_eV": 1.61, "magnetic_order": "antiferromagnetic"}, "notes_on_the_results": {"notes": ["HSE06 with spin–orbit coupling isn't set up here for magnets. The change that the coupling makes in r²SCAN would leave a gap of 3.34 eV, but what it does to this partly filled shell there needn't hold in HSE06.", "The remaining notes are on the crystal's structure and ground state.", "The ground state's band edges weren't searched for again with spin–orbit coupling, so its gap with that may be too wide."]}, "run_times": {"this_property": ["HSE06 single point with band energies, 2 runs (36 atoms, 18 k-points, bands at 6 k-points, spin-polarised): 20 to 26 min each on 32 vCPUs (Intel Xeon).", "PBEsol+U single point, 2 runs (36 atoms, 4 k-points, spin-polarised): 68 to 96 s each on 4 vCPUs (Intel Xeon).", "PBEsol+U search for the lowest filling of the orbitals (36 atoms, 4 k-points, spin-polarised, light settings): 1.8 min on 4 vCPUs (Intel Xeon).", "Together these used 25 vCPU-hours."]}}